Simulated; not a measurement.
{"formula": "Na2Ti6O13", "space_group": "C2/m", "property": "relaxed structure and ground state", "method": {"name": "revPBE+D3", "program": "dft", "in_general": "The crystal is relaxed with density functional theory in a plane-wave PAW code, using revPBE+D3, with spin. That is revPBE, a GGA functional, with the D3(BJ) correction for dispersion forces. DFT starts from a learned potential's guess (PET-MAD or PET-OMat) where that lies near the starting structure, and from the starting structure too where the guess goes far. A few collinear magnetic orders are tried wherever a moment survives, and the relaxation keeps the starting symmetry unless such an order lowers it. All this is at 0 K, for perfectly ordered crystals, without zero-point energy, spin–orbit coupling or a Hubbard U."}, "values": {"volume_Å3_per_atom": 12.2, "density_g_per_cm3": 3.51, "formation_energy_eV_per_atom": -2.804, "band_gap_eV": 3.06, "least_direct_gap_eV": 3.09, "magnetic_order": "none"}, "structure": {"cell": {"a": 15.048, "b": 3.739, "c": 9.221, "beta": 99.01}, "sites": [["Na", "4i", 0.4609, 0, 0.2674], ["Ti", "4i", 0.115, 0, 0.0969], ["Ti", "4i", 0.1646, 0, 0.4365], ["Ti", "4i", 0.2264, 0, 0.7693], ["O", "2a", 0, 0, 0], ["O", "4i", 0.0683, 0, 0.2924], ["O", "4i", 0.1239, 0, 0.6142], ["O", "4i", 0.1626, 0, 0.9132], ["O", "4i", 0.242, 0, 0.2472], ["O", "4i", 0.2983, 0, 0.5703], ["O", "4i", 0.3562, 0, 0.8819]], "relaxed_in": "revPBE+D3", "starting_structure": "a measured one from the Crystallography Open Database", "before_relaxation": {"space_group": "C2/m", "cell": {"a": 15.11, "b": 3.744, "c": 9.169, "beta": 98.98}, "sites": [["Na", "4i", 0.4611, 0, 0.2658], ["Ti", "4i", 0.1144, 0, 0.0973], ["Ti", "4i", 0.1663, 0, 0.4364], ["Ti", "4i", 0.228, 0, 0.7709], ["O", "2a", 0, 0, 0], ["O", "4i", 0.0705, 0, 0.2924], ["O", "4i", 0.1266, 0, 0.6141], ["O", "4i", 0.1637, 0, 0.9132], ["O", "4i", 0.24, 0, 0.2447], ["O", "4i", 0.297, 0, 0.5713], ["O", "4i", 0.3567, 0, 0.883]]}}, "measured": ["Measured at an unlisted temperature: a = 15.110 Å, b = 3.744 Å, c = 9.169 Å and β = 98.98° (Kataoka et al., Chemistry of Materials, 2011; COD 4000748). The relaxed volume is the same. In the measured cell, the relaxed fractional coordinates put every atom within 0.05 Å of its measured place."], "notes_on_the_results": {"notes": ["Relaxed Na₂Ti₆O₁₃: space group C2/m, 21 atoms in the primitive cell, 12.20 Å³ per atom, 3.51 g/cm³", "Neighbours: Na has 6 O (2 at 2.46, 2 at 2.60 and 2 at 2.96 Å) [4 more O at 3.22 to 3.27 Å]. Ti1 and Ti3 have 6 O at 1.76 to 2.27 Å [TiO₆ octahedron, uneven bonds, angles 77 to 103°]. Ti2 has 6 O (4 at 1.81 to 1.95 and 2 at 2.19 to 2.24 Å) [TiO₆ octahedron, uneven bonds, angles 77 to 108°]. O1 has 2 Ti at 1.82 Å (180° apart). O2 has 2 Ti at 1.81 and 2.03 Å (108° apart) and 2 Na at 2.46 Å. O3 has 2 Ti at 1.84 and 1.93 Å (109° apart) and 2 Na at 2.60 Å. O4 has 2 Ti at 1.76 and 1.94 Å (169° apart) and 2 Na at 2.96 Å. O5 and O6 have 4 Ti (2 at 1.94 to 1.95 and 2 at 2.18 to 2.27 Å, the nearest two 146 to 149° apart). O7 has 3 Ti (2 at 1.92 and 1 at 2.06 Å). The shortest Ti–Ti distance is 3.06 Å, Na–Ti 3.36 Å and Na–Na 3.74 Å.", "Formation energy: −2.804 eV per atom, from bcc Na (space group Im-3m), ω-Ti (space group P6/mmm; revPBE+D3 puts this form 19 meV per atom lower than hcp Ti) and O₂ molecules.", "Magnetism: no moments survive from a start with parallel spins.", "Band gap (revPBE+D3): 3.06 eV, indirect, from Γ to a point near k = (1, 0.33, 0). The least direct gap is 3.09 eV, at a point near k = (1, 0.34, 0). Here k is in the reciprocal axes of the conventional cell."]}, "run_times": {"this_calculation": ["revPBE+D3 single point, 2 runs (21 atoms): 10 s (48 k-points, spin-polarised) and 17 s (150 k-points) on 4 vCPUs (AMD EPYC).", "revPBE+D3 relaxation (21 atoms, 48 k-points, 6 steps): 7 s on 16 vCPUs (AMD EPYC).", "revPBE+D3 single point with band energies (21 atoms, 48 k-points, bands at 89 k-points): 6 s on 16 vCPUs (AMD EPYC).", "revPBE+D3 single point with band energies (21 atoms, 48 k-points, bands at 29 k-points): 18 s on 4 vCPUs (AMD EPYC).", "s-dftd3, D3 dispersion energies at several volumes (21 atoms): 1 s on 4 vCPUs (Intel Xeon).", "Together these used 6.5 vCPU-minutes."]}}